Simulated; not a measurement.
{"formula": "Rb2HfBr4Cl2", "space_group": "C2/m", "property": "spin–orbit splittings at the band edges", "method": {"name": "r²SCAN with spin–orbit coupling", "program": "dft", "known_error": "In our tests on 11 semiconductors with no atom heavier than tellurium, r²SCAN's split-off energies were typically 5% under the measured ones (in Carrier and Wei, arXiv:cond-mat/0403409), while its gaps are usually too narrow, and its spin splittings have had only one test against measurement (Sakano et al., arXiv:1205.3005)."}, "notes": ["The bands, and so the gap, were made self-consistent with spin–orbit coupling, with no atom moved.", "The crystal has an inversion, which with time reversal keeps every level twofold, so no band's spins are split.", "The remaining notes are on the crystal's structure and ground state.", "The gap of a halide in r²SCAN+rVV10 is typically 25 to 35% too narrow, by our tests."], "values": {"r²SCAN_gap_without_the_coupling_eV": 3.6, "r²SCAN_gap_with_the_coupling_eV": 3.51, "valence_top_at": "Γ", "conduction_bottom_at": "Γ", "valence_spin_splitting_meV": 0, "valence_spin_splitting_coefficient_α_eV_Å": 0, "conduction_split_off_energy_eV": 0.29, "conduction_spin_splitting_meV": 0, "conduction_spin_splitting_coefficient_α_eV_Å": 0}, "structure": {"cell": {"a": 12.588, "b": 7.437, "c": 7.541, "beta": 127.01}, "sites": [["Rb", "4i", 0.2486, 0, 0.7651], ["Hf", "2a", 0, 0, 0], ["Br", "8j", 0.0187, 0.2479, 0.2636], ["Cl", "4i", 0.2409, 0, 0.2076]], "relaxed_in": "r²SCAN+rVV10", "starting_structure": "a calculated one from the Alexandria database"}, "ground_state": {"method": "r²SCAN+rVV10", "program": "dft", "energy_above_hull_meV_per_atom": 1, "magnetic_order": "none"}, "notes_on_the_results": {"notes": ["Without the coupling, the conduction edge at Γ has three levels within 199 meV. With it, the second pair of levels there lies 154 meV higher than the first, and the third 400 meV higher. That fits one threefold level which the crystal field has split, with a split-off energy of 289 meV, though the levels' orbitals weren't examined.", "Without the coupling, the valence edge isn't a threefold level that lies clear of the other bands, so it gets no split-off energy."]}, "run_times": {"this_property": ["r²SCAN single point, 2 runs (9 atoms): 8 s (36 k-points) and 16 s (5×5×5 k-mesh) on 4 vCPUs (Intel Xeon).", "r²SCAN single point with band energies, 2 runs (9 atoms, 36 k-points): 8 s (bands at 5 k-points) and 22 s (bands at 77 k-points) on 4 vCPUs (AMD EPYC).", "r²SCAN+SOC single point with band energies (9 atoms, 36 k-points, with a search for the band edges over many further k-points): 18 s on 16 vCPUs (AMD EPYC).", "Together these used 8.4 vCPU-minutes."]}}